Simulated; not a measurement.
{"material": "amorphous SiO₂/largely crystalline HfO₂ with an oxide layer of 75% P and 25% Pa", "family": "dipole layers between amorphous silica and largely crystalline hafnia", "design": {"dopant": "P", "codopant": "Pa", "share": 25}, "added_cations_1e14_per_cm2": {"P": 5.44, "Pa": 1.81}, "method": "Learned potentials made this structure. NEP89 quenched the two films, and PET-MAD relaxed them, and then, with every mass set to 25 u, melted the middle of the stack at 5000 K, held it at 3200 K for 4.5 ps, cooled it to 1400 K in 9 ps and then to 100 K, and relaxed it. r²SCAN at 500 eV (PAW, Γ point, dipole correction) then relaxed it for up to 12 steps, towards 0.12 eV/Å. Atoms tagged 0 stayed where the potentials put them, and those tagged 2 moved as one body. The undoped stacks' and crystalline oxides' values were calculated beforehand in the DFT code, with the same PAW files. A threshold shift is the vacuum step of a blank, which is the same stack with a layer of HfO₂, less this stack's. In trials with P alone, no chain of bonds joined the silica to the hafnia in 3 of 16 cells. The shift of such a cell is that of two separate faces with the oxide between them, and not of a bonded gate stack.", "check_against_measurements": "This method missed its check: for six elements, differences between mean shifts were 0.32 V off, where 0.25 was allowed and predicting no change gives 0.44. That supports a large change's direction, and not its size. The other quantities are unchecked. No measured shift was compared for P. No measured shift was compared for Pa.", "limits": "There is no silicon channel, gate metal or fixed charge, and the layer was put at the interface by hand. The potentials have no explicit long-range electrostatics. PET-MAD's energies favour large dipoles more than r²SCAN's do, so it probably exaggerates differences between layers. The slab's free faces can set its gap. The melt's height is fixed by an assumed volume for each oxide, which the added thickness mostly repeats.", "note": "This is one small glass. Its step scatters from glass to glass by 0.6 to 1.2 V, depending on the layer, so only the mean of many is a prediction. A state's shares are as the DFT code divides it among the atoms, and another division would give other shares.", "zero_of_the_shifts": "The blank only adds HfO₂ to HfO₂, which should shift nothing, yet its vacuum step lies 0.26 ± 0.05 V from that of the stack with no layer, for an unknown cause. So the zero of these shifts is unsure by about that much, and those from the blank were mostly more negative than the measured ones.", "threshold_shift_of_all_cells_V": {"mean": -0.594, "standard_error": 0.094, "cells": 126, "mean_from_the_stack_with_no_layer": -0.326}, "r2SCAN": {"vacuum_step_hafnia_less_silica_eV": -2.274, "slab_gap_eV": 2.772, "highest_filled_state_shares": {"O": 0.96, "Si": 0.04, "Hf": 0.0, "Pa": 0.0, "P": 0.0}, "lowest_empty_state_shares": {"O": 0.1, "Si": 0.0, "Hf": 0.0, "Pa": 0.89, "P": 0.0}, "threshold_shift_V": 0.614, "largest_force_left_eV_per_angstrom": 0.111, "dopants": {"P": {"effective_coordination_number": 3.95, "oxygen_bond_angstrom": 1.538, "share_of_its_oxygens_on_Si": 0.04, "share_of_its_oxygens_on_Hf": 0.61}, "Pa": {"effective_coordination_number": 5.53, "oxygen_bond_angstrom": 2.22, "share_of_its_oxygens_on_Si": 0.08, "share_of_its_oxygens_on_Hf": 0.38}}, "Si_O_Si_bridges": 48, "oxygens_on_one_Si": 1, "O_O_bonds": 0}, "structure_from_the_learned_potentials": {"cell_angstrom": [10.5, 10.5, 30.0], "elements": "O O O O O O Si O O O O Si O Si O O O O O O Si Si O O O Si O O Si Si O O Si O O O Si Si O O O Si O Si O Si O O O O O Si Si Si O O Si Si O Si O Si O Si O O O Si O O O Si O Hf Hf O O Hf O Hf Hf O O Hf O O Hf O O O O O Hf Hf Hf O O O O O O Hf O Hf O O O Hf O Hf O Hf Hf Hf O O Hf O O O O O O Hf O O O O O O O O Hf O O O Hf Hf O O Hf Hf O O O O O O O O Pa O P P O P O P O O P O O O O O O Pa P O O O", "tags": "0111001010010010101010111001010000101100101101000110011100100100110111011222112211222222211111112221222212221112211111212111122211211221212221111111111111111111111111111111", "positions_angstrom": [[5.513, 0.102, 5.409], [9.661, 0.607, 9.679], [0.158, 6.408, 12.036], [6.331, 7.056, 10.109], [1.048, 9.253, 6.173], [4.401, 6.578, 8.298], [4.323, 3.576, 9.513], [0.268, 1.223, 5.368], [5.866, 1.057, 12.362], [9.171, 1.807, 7.354], [7.974, 6.078, 5.24], [4.608, 2.079, 12.072], [6.774, 4.021, 6.218], [9.333, 6.546, 7.982], [8.27, 0.123, 11.933], [2.059, 8.61, 8.486], [9.841, 8.764, 10.93], [5.366, 3.629, 8.3], [9.423, 6.576, 9.604], [2.837, 3.448, 8.86], [5.158, 7.666, 9.204], [8.251, 4.642, 6.019], [4.418, 4.881, 10.49], [8.128, 6.962, 11.938], [4.706, 3.593, 12.729], [6.03, 10.327, 8.423], [4.247, 4.987, 6.255], [6.465, 0.081, 9.96], [10.263, 1.562, 8.507], [2.538, 8.577, 10.012], [8.074, 7.434, 7.427], [4.642, 2.486, 6.001], [9.298, 1.867, 5.734], [9.106, 3.44, 5.297], [0.251, 0.569, 12.148], [2.879, 0.58, 5.908], [6.658, 10.387, 11.569], [1.639, 5.937, 11.524], [4.71, 0.629, 7.883], [7.489, 8.835, 5.313], [3.01, 10.126, 17.282], [4.408, 0.924, 6.293], [2.005, 7.174, 10.572], [1.972, 0.588, 11.826], [7.22, 0.104, 7.37], [4.416, 5.092, 12.11], [5.75, 8.758, 8.186], [9.016, 5.047, 7.408], [2.831, 7.26, 6.352], [7.879, 6.796, 15.927], [2.096, 9.962, 10.648], [1.318, 0.357, 6.289], [1.547, 7.996, 7.079], [1.568, 3.212, 9.89], [2.919, 5.661, 12.531], [1.392, 4.56, 10.746], [7.268, 7.373, 5.994], [4.265, 6.544, 6.676], [6.308, 8.868, 12.042], [5.257, 3.793, 6.687], [1.049, 0.831, 7.826], [6.557, 7.276, 11.705], [5.643, 7.14, 6.033], [7.098, 10.354, 5.758], [4.653, 2.307, 10.46], [4.146, 8.475, 10.164], [0.276, 7.023, 7.362], [9.691, 10.362, 11.103], [5.542, 6.235, 12.461], [0.203, 3.009, 9.052], [8.124, 0.929, 5.096], [9.525, 7.168, 11.13], [0.038, 4.492, 18.211], [0.379, 1.897, 24.473], [0.379, 7.152, 24.471], [5.632, 3.05, 24.895], [9.268, 0.48, 16.488], [7.345, 0.513, 17.142], [9.133, 8.302, 24.896], [9.13, 9.737, 23.368], [0.419, 0.561, 20.678], [5.421, 5.49, 16.721], [2.124, 8.299, 24.898], [7.379, 7.153, 24.476], [7.379, 0.648, 22.887], [3.878, 0.648, 22.885], [2.129, 4.486, 23.375], [5.63, 8.301, 24.904], [9.13, 5.859, 24.845], [10.291, 8.414, 19.049], [2.207, 9.715, 13.098], [4.004, 5.596, 18.839], [8.328, 8.666, 19.507], [1.019, 8.94, 17.38], [3.536, 6.299, 17.131], [4.249, 1.327, 18.933], [7.383, 3.374, 23.08], [3.879, 5.899, 22.89], [0.382, 5.89, 22.892], [7.752, 8.854, 17.45], [0.381, 3.365, 23.082], [3.879, 7.15, 24.476], [5.626, 0.61, 24.842], [2.128, 9.735, 23.366], [6.41, 7.998, 20.358], [0.379, 8.614, 23.073], [2.132, 5.857, 24.846], [5.631, 4.49, 23.37], [8.928, 7.311, 21.0], [3.687, 5.671, 20.729], [7.313, 1.641, 15.324], [5.629, 9.738, 23.372], [9.133, 4.488, 23.374], [7.535, 5.76, 20.655], [2.224, 1.589, 20.488], [9.84, 2.271, 20.238], [2.386, 1.484, 18.363], [5.092, 9.937, 21.039], [2.127, 3.047, 24.903], [3.926, 7.726, 20.574], [3.88, 3.373, 23.085], [1.258, 6.2, 20.252], [0.909, 0.177, 18.67], [4.296, 1.376, 20.875], [7.758, 0.167, 19.205], [9.128, 0.607, 24.84], [3.88, 8.621, 23.087], [0.379, 0.64, 22.888], [7.033, 2.255, 17.97], [9.394, 9.777, 21.146], [7.378, 5.9, 22.892], [7.499, 4.185, 19.38], [0.389, 7.811, 20.937], [9.13, 3.049, 24.9], [5.627, 5.859, 24.844], [2.119, 3.564, 18.826], [7.38, 1.904, 24.469], [0.49, 4.274, 20.296], [7.378, 8.621, 23.085], [2.128, 0.605, 24.838], [3.878, 1.9, 24.471], [7.68, 2.205, 19.842], [1.682, 9.444, 21.208], [9.224, 4.682, 21.233], [6.016, 2.239, 20.921], [6.943, 4.122, 14.916], [9.895, 8.167, 16.397], [4.412, 8.116, 16.509], [7.948, 9.178, 15.048], [7.797, 6.595, 18.775], [7.297, 5.02, 17.201], [1.782, 1.925, 10.795], [1.324, 9.452, 14.3], [7.993, 3.054, 15.088], [4.879, 9.119, 18.713], [5.045, 8.646, 20.187], [3.287, 1.296, 12.558], [8.387, 8.202, 16.157], [1.297, 2.566, 16.848], [1.014, 0.318, 15.029], [4.4, 9.449, 17.2], [5.573, 5.107, 21.185], [2.048, 4.969, 16.652], [1.844, 8.517, 15.371], [9.026, 2.661, 14.002], [2.291, 4.271, 21.314], [5.423, 10.409, 16.664], [9.359, 0.443, 14.432], [1.309, 3.946, 17.516], [10.386, 9.043, 13.841], [8.789, 3.544, 16.339], [2.2, 7.562, 17.919]]}, "structure_after_r2SCAN": {"cell_angstrom": [10.5, 10.5, 30.0], "elements": "O O O O O O Si O O O O Si O Si O O O O O O Si Si O O O Si O O Si Si O O Si O O O Si Si O O O Si O Si O Si O O O O O Si Si Si O O Si Si O Si O Si O Si O O O Si O O O Si O Hf Hf O O Hf O Hf Hf O O Hf O O Hf O O O O O Hf Hf Hf O O O O O O Hf O Hf O O O Hf O Hf O Hf Hf Hf O O Hf O O O O O O Hf O O O O O O O O Hf O O O Hf Hf O O Hf Hf O O O O O O O O Pa O P P O P O P O O P O O O O O O Pa P O O O", "tags": "0111001010010010101010111001010000101100101101000110011100100100110111011222112211222222211111112221222212221112211111212111122211211221212221111111111111111111111111111111", "positions_angstrom": [[5.513, 0.102, 5.409], [9.628, 0.609, 9.667], [0.125, 6.431, 12.046], [6.298, 7.06, 10.118], [1.048, 9.253, 6.173], [4.401, 6.578, 8.298], [4.32, 3.571, 9.509], [0.268, 1.223, 5.368], [5.835, 1.057, 12.37], [9.171, 1.807, 7.354], [7.974, 6.078, 5.24], [4.568, 2.076, 12.069], [6.774, 4.021, 6.218], [9.333, 6.546, 7.982], [8.221, 0.158, 11.943], [2.059, 8.61, 8.486], [9.788, 8.788, 10.95], [5.366, 3.629, 8.3], [9.411, 6.595, 9.608], [2.837, 3.448, 8.86], [5.14, 7.678, 9.2], [8.251, 4.642, 6.019], [4.405, 4.874, 10.49], [8.094, 6.966, 11.941], [4.649, 3.587, 12.73], [6.03, 10.327, 8.423], [4.247, 4.987, 6.255], [6.458, 0.081, 9.962], [10.263, 1.562, 8.507], [2.531, 8.633, 10.013], [8.074, 7.434, 7.427], [4.642, 2.486, 6.001], [9.298, 1.867, 5.734], [9.106, 3.44, 5.297], [0.184, 0.64, 12.115], [2.879, 0.58, 5.908], [6.611, 10.385, 11.563], [1.61, 5.984, 11.513], [4.71, 0.629, 7.883], [7.489, 8.835, 5.313], [2.663, 10.335, 17.259], [4.408, 0.924, 6.293], [1.981, 7.272, 10.642], [1.915, 0.646, 11.822], [7.22, 0.104, 7.37], [4.382, 5.089, 12.104], [5.75, 8.758, 8.186], [9.016, 5.047, 7.408], [2.831, 7.26, 6.352], [7.526, 6.986, 15.906], [2.091, 10.031, 10.642], [1.318, 0.357, 6.289], [1.547, 7.996, 7.079], [1.557, 3.263, 9.881], [2.882, 5.654, 12.514], [1.366, 4.657, 10.657], [7.268, 7.373, 5.994], [4.265, 6.544, 6.676], [6.274, 8.87, 12.05], [5.257, 3.793, 6.687], [1.049, 0.831, 7.826], [6.522, 7.274, 11.708], [5.643, 7.14, 6.033], [7.098, 10.354, 5.758], [4.633, 2.297, 10.462], [4.137, 8.508, 10.157], [0.276, 7.023, 7.362], [9.644, 10.385, 11.098], [5.507, 6.235, 12.468], [0.199, 3.006, 9.054], [8.124, 0.929, 5.096], [9.491, 7.183, 11.133], [-0.354, 4.717, 18.194], [-0.064, 2.11, 24.438], [-0.064, 7.365, 24.436], [5.189, 3.263, 24.859], [9.003, 0.64, 16.402], [7.038, 0.709, 17.04], [8.69, 8.514, 24.86], [8.687, 9.95, 23.332], [0.003, 0.737, 20.62], [5.066, 5.632, 16.706], [1.681, 8.512, 24.862], [6.936, 7.366, 24.441], [6.936, 0.86, 22.851], [3.436, 0.86, 22.849], [1.686, 4.699, 23.339], [5.187, 8.514, 24.868], [8.687, 6.072, 24.809], [9.899, 8.591, 19.036], [2.026, 9.779, 13.126], [3.597, 5.798, 18.805], [7.924, 8.862, 19.454], [0.661, 9.105, 17.388], [3.183, 6.497, 17.096], [3.856, 1.587, 18.906], [6.94, 3.587, 23.044], [3.436, 6.112, 22.854], [-0.061, 6.103, 22.856], [7.423, 9.054, 17.386], [-0.062, 3.577, 23.047], [3.436, 7.362, 24.44], [5.183, 0.822, 24.806], [1.685, 9.947, 23.331], [6.015, 8.24, 20.344], [-0.064, 8.827, 23.038], [1.689, 6.07, 24.81], [5.188, 4.703, 23.335], [8.498, 7.5, 20.956], [3.239, 5.892, 20.687], [7.081, 1.81, 15.236], [5.186, 9.951, 23.336], [8.69, 4.701, 23.338], [7.1, 5.956, 20.607], [1.809, 1.756, 20.442], [9.435, 2.466, 20.182], [1.992, 1.686, 18.33], [4.656, 10.164, 21.014], [1.684, 3.259, 24.867], [3.534, 7.94, 20.533], [3.437, 3.585, 23.05], [0.878, 6.406, 20.258], [0.522, 0.36, 18.622], [3.897, 1.621, 20.841], [7.384, 0.377, 19.115], [8.685, 0.82, 24.804], [3.437, 8.834, 23.051], [-0.064, 0.853, 22.852], [6.733, 2.478, 17.841], [8.967, 9.966, 21.108], [6.935, 6.113, 22.856], [7.081, 4.396, 19.314], [-0.051, 7.986, 20.944], [8.687, 3.262, 24.864], [5.184, 6.072, 24.809], [1.715, 3.773, 18.825], [6.937, 2.116, 24.434], [0.08, 4.471, 20.27], [6.936, 8.834, 23.05], [1.685, 0.818, 24.803], [3.435, 2.112, 24.435], [7.297, 2.415, 19.741], [1.244, 9.628, 21.181], [8.794, 4.877, 21.196], [5.65, 2.423, 20.848], [6.647, 4.274, 14.845], [9.567, 8.318, 16.37], [4.089, 8.313, 16.517], [7.679, 9.376, 14.99], [7.344, 6.789, 18.727], [6.951, 5.188, 17.142], [1.76, 2.032, 10.868], [1.078, 9.608, 14.286], [7.733, 3.243, 15.015], [4.505, 9.366, 18.699], [4.645, 8.873, 20.162], [3.265, 1.271, 12.574], [8.069, 8.384, 16.106], [0.91, 2.793, 16.828], [0.749, 0.518, 14.919], [4.054, 9.665, 17.176], [5.129, 5.316, 21.146], [1.665, 5.186, 16.654], [1.535, 8.703, 15.409], [8.774, 2.844, 13.946], [1.873, 4.447, 21.283], [5.093, 10.614, 16.645], [9.117, 0.61, 14.365], [0.922, 4.163, 17.51], [10.135, 9.216, 13.834], [8.482, 3.778, 16.272], [1.864, 7.759, 17.927]]}, "run_times": ["melt and quench of 2 cells with the learned potential PET-MAD, 64 runs (172 atoms): 2,131 to 17,304 s each on 4 vCPUs (AMD EPYC, Intel Xeon).", "r²SCAN relaxation, 128 runs (172 atoms): 285 to 2,963 s each on 16 vCPUs (AMD EPYC, Intel Xeon).", "HSE06 single point, 4 runs (172 atoms): 396 to 627 s each on 16 vCPUs (AMD EPYC)."]}